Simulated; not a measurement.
{"formula": "Zr3Co2Ga4", "space_group": "C2/m", "property": "Bader charges", "method": {"name": "r²SCAN, with Bader's analysis of the density", "program": "our DFT code", "known_error": "In our tests on over 100 crystals, our DFT code's and VASP's mean charges of an element differed by 0.01 e in the median, and by about 0.3 e at most, in perchlorates, where our DFT code's match a calculation with all the electrons."}, "notes": ["Sites are numbered by element in the order of the structure's list, and are given only where an element's atoms differ by 0.05 e or more.", "A Bader charge is not an oxidation state: in a salt it's usually smaller, and in an alloy it also counts how the atoms share the space.", "Our own script averages the atoms' charges, and gives any maximum of the density on a bond between two like atoms of a non-metal or metalloid to those atoms.", "Electrons between the atoms, as in an electride, count as an atom's unless the density has a maximum there.", "The remaining notes are on the crystal's structure and ground state.", "r²SCAN puts the magnetic metals Cr, Fe and Co too low in energy beside many of their compounds, so one that has been made can seem unstable, most of all where that element is among its competing phases.", "r²SCAN can give a metal moments that are too large, or that the real one lacks, and can choose the wrong order."], "caution": "The crystal's structure or ground state is in some doubt; see the notes after the results.", "values": {"mean_charges_e": {"Zr": 1.47, "Co": -0.62, "Ga": -0.8}, "charges_of_unlike_sites_e": {"Ga1": -0.67, "Ga2": -0.92}, "mean_basin_volumes_Å3": {"Zr": 15.2, "Co": 15.0, "Ga": 18.8}}, "structure": {"cell": {"a": 9.987, "b": 4.1, "c": 7.852, "beta": 110.27}, "sites": [["Zr", "2a", 0, 0, 0], ["Zr", "4i", 0.3593, 0, 0.3174], ["Co", "4i", 0.3174, 0, 0.642], ["Ga", "4i", 0.0795, 0, 0.3952], ["Ga", "4i", 0.2878, 0, 0.9314]], "relaxed_in": "r²SCAN", "starting_structure": "a calculated one from the Alexandria database"}, "ground_state": {"method": "r²SCAN", "program": "our DFT code", "energy_above_hull_meV_per_atom": 35, "magnetic_order": "antiferromagnetic"}, "notes_on_the_results": {"notes": ["The remaining notes are on the crystal's structure and ground state.", "The crystal lies 35 meV per atom above another structure of this formula, one built by analogy with a form of Tm₃Co₂In₄, in space group P-6."]}, "run_times": {"this_property": ["Our DFT code, r²SCAN single point with Bader charges (18 atoms, 288 k-points, spin-polarised): 2.3 min on 16 vCPUs (Intel Xeon)."]}}